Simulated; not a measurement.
{"formula": "PaOSeCl", "space_group": "R3m", "property": "refractive index and optical absorption", "method": {"name": "r²SCAN+rVV10 by independent particles, moved to HSE06's gap, without excitons, local fields, phonons or spin–orbit coupling", "program": "dft", "known_error": "In our tests on 54 crystals with direct gaps over 1.2 eV, it missed the refractive index measured below the gap by 3% on average, while Abbe numbers were about a quarter too high, and absorption near the edge was often only half the measured."}, "notes": ["Local fields would lower the index and the absorption most for light polarised perpendicular to its layers. In our tests on four layered semiconductors, that index less the one within the layers was 0.2 to 0.6 too high, so a large birefringence may be half the real one, and a small one many times too small or of the wrong sign. If p, d or f levels of Pa form a band edge, spin–orbit coupling mixes them, which can brighten a weak or forbidden transition, though not one that parity forbids. r²SCAN+rVV10 misplaces the f levels of Pa, so the transitions from or to them are unreliable.", "The onsets share the error of HSE06's gap. In our three tests on gaps that end in an empty f level, HSE06 without spin–orbit coupling lay 0 to 1.1 eV above the measured optical gap.", "Coordinates of k are in the reciprocal axes of the conventional cell.", "The remaining notes are on the crystal's structure and ground state.", "Few compounds of Pa have been made, so a missing competing phase is likelier than usual.", "Where empty 5f levels set the gap, that in r²SCAN+rVV10 can be far narrower than a hybrid functional's, and we haven't tested it against measurement.", "With spin–orbit coupling a gap in r²SCAN+rVV10 is usually too narrow, so it needn't be nearer the real one than the gap without."], "caution": "Some of these results are doubtful; see the notes after them.", "structure": {"cell": {"a": 3.835, "c": 20.481}, "sites": [["Pa", "3a", 0, 0, 0], ["O", "3a", 0, 0, 0.3242], ["Se", "3a", 0, 0, 0.7564], ["Cl", "3a", 0, 0, 0.5693]], "relaxed_in": "r²SCAN+rVV10", "starting_structure": "a calculated one from the Alexandria database"}, "values": {"refractive_index_at_long_wavelengths": 2.64, "electronic_permittivity": 6.97, "refractive_index_at_589_nm": 3.09, "refractive_index_at_589_nm_by_polarisation": {"across c": 3.24, "along c": 2.76}, "birefringence_at_long_wavelengths": 0.259, "birefringence_at_589_nm": 0.47, "abbe_number": null, "onset_of_direct_absorption_at_1_per_μm_eV": 2.41, "onset_above_band_gap_eV": 0.25, "onset_of_direct_absorption_at_10_per_μm_eV": 2.47, "direct_absorption_at_589_nm_per_μm": 0, "efficiency_of_an_ideal_solar_cell_0.5_μm_thick_by_direct_absorption_percent": 12.4}, "ground_state": {"method": "r²SCAN+rVV10", "program": "dft", "energy_above_hull_meV_per_atom": 0, "magnetic_order": "none"}, "notes_on_the_results": {"notes": ["Every transition is moved up by 0.77 eV, which makes the least direct gap 2.41 eV, as in HSE06. The band gap in HSE06 is 2.16 eV, and without phonons nothing is absorbed between the two.", "The transition across r²SCAN+rVV10's least direct gap, at a point near k = (0.08, 0.02, 0), is weak: its Kane energy 2|p|²/m is 0.26 eV, as a mean over polarisations (0.28 across c and 0.23 along c). That is summed over the 2 transitions within about 0.03 eV of the lowest. The first transition at that point whose mean Kane energy is 1 eV or more lies 0.72 eV higher. But absorption is strong just above that gap, so the transition across the least direct gap doesn't describe the edge.", "Up to 9 eV, the mean ε₂, smoothed by 0.1 eV, has 5 peaks, of which the lowest in energy and the most prominent are 12 at 3.2 eV, 4.5 at 4.6 eV, 5.3 at 6.9 eV and 6.2 at 8.6 eV.", "The mean index rises by 0.7141 from 656 to 486 nm, for an Abbe number of 2.9, which doesn't count, since the crystal absorbs at or near those wavelengths.", "Sunlight (AM1.5G) offers 11.3 mA/cm² above the band gap of 2.16 eV, of which a film 500 nm thick on a mirror, with no reflection at its front, absorbs 7.3 by direct transitions. With only the radiative loss of a perfect absorber with that gap, a film's efficiency would be 12.4%.", "Spin–orbit coupling, which is left out, narrows the least direct gap by 0.27 eV, and may move the onsets by as much. A solar cell's efficiency could be far from this one."]}, "run_times": {"this_property": ["HSE06 single point with band energies (4 atoms, 196 k-points, bands at 5 k-points): 29 s on 16 vCPUs (AMD EPYC).", "r²SCAN+rVV10 single point with independent-particle optics (4 atoms, 242 k-points, 121-point k-mesh for the optics, 51 bands, k·p interpolation between the k-points): 25 s on 4 vCPUs (Intel Xeon).", "r²SCAN+rVV10 single point with independent-particle optics (4 atoms, 242 k-points, 1 k-point for the optics, 20 empty bands): 21 s on 4 vCPUs (Intel Xeon).", "Together these used 11 vCPU-minutes."]}}